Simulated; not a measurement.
{"formula": "MgVSi2O6", "space_group": "C2/c", "property": "band gap", "method": {"name": "HSE06, without phonons or spin–orbit coupling", "program": "dft", "known_error": "In our tests on seven magnetic oxides of Ti or V, HSE06's gap was 0.9 to 2.2 eV wider than the measured one."}, "notes": ["Excitations within a partly filled d shell can absorb light far below this gap.", "Coordinates of k are in the reciprocal axes of the conventional cell.", "The remaining notes are on the crystal's structure and ground state.", "r²SCAN+U can choose the wrong magnetic order, or give one to a crystal that really has none."], "structure": {"cell": {"a": 10.124, "b": 8.864, "c": 5.326, "beta": 111.87}, "sites": [["Mg", "4e", 0, 0.237, 0.25], ["V", "4e", 0, 0.5902, 0.25], ["Si", "8f", 0.2056, 0.0898, 0.697], ["O", "8f", 0.1184, 0.2431, 0.6509], ["O", "8f", 0.1226, 0.4018, 0.1743], ["O", "8f", 0.1524, 0.0297, 0.3779]], "relaxed_in": "r²SCAN+U (U = 1 eV on V)", "starting_structure": "a calculated one from the Alexandria database"}, "values": {"band_gap_eV": 3.1, "gap_type": "direct", "valence_top_at": "Γ", "conduction_bottom_at": "Γ", "least_direct_gap_eV": 3.1, "sizes_of_the_largest_moments_within_atomic_spheres_μB": {"V": 2.22}}, "ground_state": {"method": "r²SCAN+U", "program": "dft", "energy_above_hull_meV_per_atom": 21, "band_gap_eV": 2.21, "magnetic_order": "antiferromagnetic"}, "notes_on_the_results": {"notes": ["The valence bands are as high at the zone-boundary point k = (0, 0, 0.5), to within 0.01 eV."]}, "run_times": {"this_property": ["HSE06 single point with band energies (20 atoms, 36 k-points, bands at 4 k-points, spin-polarised): 67 s on 16 vCPUs (AMD EPYC)."]}}